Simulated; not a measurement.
{"formula": "AgRe2O8", "space_group": "P-1", "property": "Bader charges", "method": {"name": "r²SCAN+rVV10, with Bader's analysis of the density", "program": "our DFT code", "known_error": "In our tests on over 100 crystals, our DFT code's and VASP's mean charges of an element differed by 0.01 e in the median, and by about 0.3 e at most, in perchlorates, where our DFT code's match a calculation with all the electrons."}, "notes": ["Sites are numbered by element in the order of the structure's list, and are given only where an element's atoms differ by 0.05 e or more.", "A Bader charge is not an oxidation state: in a salt it's usually smaller, and in an alloy it also counts how the atoms share the space.", "Our own script averages the atoms' charges, and gives any maximum of the density on a bond between two like atoms of a non-metal or metalloid to those atoms.", "The values leave out spin–orbit coupling.", "The remaining notes are on the crystal's structure and ground state.", "Without a U, the gap in r²SCAN+rVV10 of a compound with moments on an open d shell can be several times too narrow.", "r²SCAN+rVV10 can choose the wrong magnetic order, or give one to a crystal that really has none."], "caution": "The crystal's structure or ground state is in some doubt; see the notes after the results.", "structure": {"cell": {"a": 5.206, "b": 5.287, "c": 7.301, "alpha": 93.55, "beta": 91.26, "gamma": 115.86}, "sites": [["Ag", "1a", 0, 0, 0], ["Re", "2i", 0.3276, 0.6652, 0.2631], ["O", "2i", 0.0403, 0.3517, 0.174], ["O", "2i", 0.3042, 0.957, 0.1764], ["O", "2i", 0.3236, 0.6893, 0.4963], ["O", "2i", 0.3551, 0.3325, 0.7996]], "relaxed_in": "r²SCAN+rVV10", "starting_structure": "a calculated one, made by putting other elements into a structure from the Materials Project or the Crystallography Open Database and relaxing it with the learned potential PET-OMat"}, "values": {"mean_charges_e": {"Ag": 1.23, "Re": 2.94, "O": -0.89}, "charges_of_unlike_sites_e": {"O1": -0.91, "O2": -0.92, "O3": -0.83, "O4": -0.89}, "mean_basin_volumes_Å3": {"Ag": 14.7, "Re": 12.0, "O": 16.8}}, "ground_state": {"method": "r²SCAN+rVV10", "program": "our DFT code", "energy_above_hull_meV_per_atom": 59, "magnetic_order": "ferromagnetic", "kind_of_order_is_decided_in_this_method": false}, "notes_on_the_results": {"notes": ["The basins leave out 4% of the cell, where the density is under 0.001 electrons per bohr³.", "The remaining notes are on the crystal's structure and ground state.", "The crystal's relaxation began in space group P-3 with 11 atoms in the primitive cell, and didn't keep that symmetry.", "The magnetic order is undecided, since the lowest states are too close to rank with confidence."]}, "run_times": {"this_property": ["Our DFT code, r²SCAN+rVV10 single point with Bader charges (11 atoms, 245 k-points, spin-polarised): 19 s on 16 vCPUs (AMD EPYC)."]}}